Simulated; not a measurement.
{"formula": "RbNa2NpBr6", "space_group": "R3", "property": "effective masses", "method": {"name": "r²SCAN+rVV10 without spin–orbit coupling or phonons, as the bare bands' conductivity masses, averaged over each edge's carriers at 300 K", "program": "The DFT code and BoltzTraP2 26.3.1"}, "notes": ["A carrier's mass is the harmonic mean over directions.", "The distance to the next band is the least at one k-point, among the states within 0.1 eV of the edge.", "A density-of-states mass is that of one band with both spins which would hold as many carriers.", "The moments are held in their order, which a real crystal may have lost at 300 K. Another order, even of nearly the same energy, can halve or double a heavy mass.", "Values are capped at 50 mₑ. A heavier mass is only rough, and the interpolation's noise can make it far too light.", "In reality an actinide's 5f bands are much changed by spin–orbit coupling and by correlation, which are left out, so the figures for any edge that is made of them are only a rough guide.", "The remaining notes are on the crystal's structure and ground state.", "A partly filled 5f shell has several states in r²SCAN, and a calculation can end in one that is up to 0.1 eV per atom above the lowest, with another gap and another ranking of the magnetic orders.", "The ground state's moments on neptunium are the spins alone, without the orbital moments that spin–orbit coupling brings. The real moments on neptunium, and their order, may be quite different, or they may vanish.", "r²SCAN puts the filled 5f levels of neptunium too high and the empty ones too low, so the real gap may be much wider than r²SCAN's, as it was by 1.5 to 2 eV in our tests of three dioxides.", "r²SCAN+rVV10 can choose the wrong magnetic order, or give one to a crystal that really has none."], "caution": "Some of these results are doubtful; see the notes after them.", "values": {"electron_mass_mₑ": "over 50", "electron_masses_by_direction_mₑ": {"in the ab plane": "over 50", "along c": "over 50"}, "electron_density_of_states_mass_mₑ": 22, "effective_density_of_conduction_states_at_300_K_per_cm3": 2.5e+21, "conduction_bottom_at": "Γ", "distance_to_the_next_conduction_band_of_its_spin_eV": 0.1, "distance_to_the_conduction_bottom_of_the_other_spin_eV": 0.79, "hole_mass_mₑ": "over 50", "hole_masses_by_direction_mₑ": {"in the ab plane": "over 50", "along c": 39}, "hole_density_of_states_mass_mₑ": 14, "effective_density_of_valence_states_at_300_K_per_cm3": 1.3e+21, "valence_top_at": "Γ", "distance_to_the_next_valence_band_of_its_spin_eV": 0.09, "distance_to_the_valence_top_of_the_other_spin_eV": 1.98}, "structure": {"cell": {"a": 7.538, "c": 20.601}, "sites": [["Rb", "3a", 0, 0, 0], ["Na", "3a", 0, 0, 0.2042], ["Na", "3a", 0, 0, 0.7196], ["Np", "3a", 0, 0, 0.5262], ["Br", "9b", 0.0032, 0.3283, 0.1222], ["Br", "9b", 0.0922, 0.7463, 0.2863]], "relaxed_in": "r²SCAN+rVV10", "starting_structure": "a calculated one from the Alexandria database"}, "ground_state": {"method": "r²SCAN+rVV10", "program": "dft", "energy_above_hull_meV_per_atom": 56, "magnetic_order": "ferromagnetic", "kind_of_order_is_decided_in_this_method": false}, "notes_on_the_results": {"notes": ["Electrons, whose edge lies at Γ: 1100 mₑ in the ab plane and 2100 along c, with a harmonic mean of 1300. Their density-of-states mass, that of one band with both spins which would hold as many carriers as all their valleys do, is 21.6 mₑ. At the edge's own wavevector, the next band of its spin lies 0.13 eV higher. Among the states within 0.1 eV of the edge, that vertical distance falls to about 0.10 eV. The other spin's edge lies about 0.79 eV higher.", "Holes, whose edge lies at Γ: 190 mₑ in the ab plane and 38.9 along c, with a harmonic mean of 82. Their density-of-states mass, that of one band with both spins which would hold as many carriers as all their valleys do, is 13.5 mₑ. At the edge's own wavevector, the next band of its spin lies 0.13 eV lower. Among the states within 0.1 eV of the edge, that vertical distance falls to about 0.09 eV. The other spin's edge lies about 1.98 eV lower.", "The gap of these bands, 1.94 eV, is well under HSE06's, 3.81, so their edges may be other states than the real ones, or have other shapes.", "The remaining notes are on the crystal's structure and ground state.", "The magnetic order is undecided, since the lowest states are too close to rank with confidence. The spins lie 7.5 Å or more apart and hardly couple, so they would be paramagnetic at all but the lowest temperatures."], "on_the_method": {"known_error": "We have no test on magnets or on bands as narrow as its electrons' and holes', whose masses depend strongly on the functional, and whose real carriers often hop as small polarons."}}, "run_times": {"this_property": ["r²SCAN+rVV10 single point with band energies, 5 runs (10 atoms, 128 k-points, spin-polarised): from 35 s (bands at 32 k-points) to 3.1 min (bands at 320 k-points) on 16 vCPUs, summing to 9.3 min.", "BoltzTraP2, band interpolation and Boltzmann transport (10 atoms, 7 bands, 35 irreducible k-points): 5 s on 4 vCPUs (AMD EPYC).", "Together these used 2.5 vCPU-hours."]}}